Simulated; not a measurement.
{"formula": "SrLaON", "space_group": "R3m", "property": "electric field gradients and quadrupole couplings", "method": {"name": "r²SCAN", "program": "dft", "known_error": "In our tests on 74 crystals, 83 quadrupole couplings of various elements lay typically 10% from the measured ones, and within 25% four times in five, though small ones can be far off."}, "notes": ["The gradients are for atoms at rest. Vzz is the tensor's principal value of largest size. A coupling is the size of eQVzz/h, for the isotope's tabulated quadrupole moment Q (Stone, IAEA, INDC(NDS)-0833, 2021).", "The remaining notes are on the crystal's structure and ground state.", "The gap in r²SCAN is typically 20 to 30% too narrow, by our tests."], "values": {"sites": {"Sr": {"Vzz_1e21_V_per_m2": -1.48, "asymmetry": 0.0, "isotope": "87Sr", "quadrupole_coupling_size_MHz": 10.9, "highest_NQR_line_MHz": 1.82}, "La": {"Vzz_1e21_V_per_m2": 8.23, "asymmetry": 0.0, "isotope": "139La", "quadrupole_coupling_size_MHz": 41.0, "highest_NQR_line_MHz": 8.79}, "O": {"Vzz_1e21_V_per_m2": -0.53, "asymmetry": 0.0, "isotope": "17O", "quadrupole_coupling_size_MHz": 0.325, "highest_NQR_line_MHz": 0.098}, "N": {"Vzz_1e21_V_per_m2": 1.41, "asymmetry": 0.0, "Vzz_axis": "along c", "isotope": "14N", "quadrupole_coupling_size_MHz": 0.697, "highest_NQR_line_MHz": 0.523}}}, "structure": {"cell": {"a": 3.722, "c": 18.144}, "sites": [["Sr", "3a", 0, 0, 0], ["La", "3a", 0, 0, 0.4969], ["O", "3a", 0, 0, 0.2518], ["N", "3a", 0, 0, 0.7624]], "relaxed_in": "r²SCAN", "starting_structure": "a calculated one from the Alexandria database"}, "ground_state": {"method": "r²SCAN", "program": "dft", "energy_above_hull_meV_per_atom": 29, "magnetic_order": "none"}, "notes_on_the_results": {"notes": ["By Löwdin's projections, N's p orbital along the axis of Vzz holds 1.36 electrons, and the two across it 1.40 each on average. These counts move charge from anions to cations, so they compare only between sites with like neighbours, and to about 0.03 electron. In our tests an imbalance of under 0.2 electron followed the gradient poorly."]}, "run_times": {"this_property": ["r²SCAN single point with electric field gradients (4 atoms, 500 k-points): 7 s on 4 vCPUs (AMD EPYC).", "r²SCAN single point (4 atoms, 500 k-points): 7 s on 4 vCPUs (AMD EPYC).", "Together these used 56 vCPU-seconds."]}}